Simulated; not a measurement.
{"formula": "SmTe", "space_group": "Fm-3m", "property": "relaxed structure and ground state", "method": {"name": "r²SCANh", "program": "dft", "in_general": "The crystal is relaxed with density functional theory in a plane-wave PAW code, using r²SCANh, a hybrid of r²SCAN with a tenth of exact exchange, with spin. DFT starts from a learned potential's guess (PET-MAD or PET-OMat) where that lies near the starting structure, and from the starting structure too where the guess goes far. A few collinear magnetic orders are tried wherever a moment survives, and the relaxation keeps the starting symmetry unless such an order lowers it. All this is at 0 K, for perfectly ordered crystals, without zero-point energy, spin–orbit coupling, a Hubbard U or long-range dispersion forces. Here r²SCAN relaxes each crystal first and searches its magnetic orders. r²SCANh then relaxes it again on a coarser k-mesh, and its energy is corrected to the usual mesh by the change that r²SCAN shows between the two. That leaves an error of about 2 meV per atom in an insulator, and up to 20 in a metal. Where both functionals give a crystal no moments and a gap of over 0.15 eV, and r²SCAN shows that the coarser mesh displaces its structure, that is corrected in the same way.", "caveats": ["Sm's 4f electrons are in the valence, without spin–orbit coupling or multiplets, so its moment is a spin moment alone. The real Sm²⁺ ion has no moment in its ground state, since its orbital moment cancels its spin. So the magnetic order here isn't real, though in our tests with r²SCAN+U it moved the gap by 0.5 eV.", "Its ground states have the 4f electrons of Sm in the valence, without multiplets, so a moment is a spin moment alone. The real Sm²⁺ ion has no moment in its ground state, since its orbital moment cancels its spin. So the magnetic order here isn't real, though in our tests with r²SCAN+U it moved the gap by 0.5 eV."]}, "notes": ["Sm's 4f electrons are in the valence, without spin–orbit coupling or multiplets, so its moment is a spin moment alone. The real Sm²⁺ ion has no moment in its ground state, since its orbital moment cancels its spin. So the magnetic order here isn't real, though in our tests with r²SCAN+U it moved the gap by 0.5 eV.", "r²SCANh began from r²SCAN's result, and ran on a coarser k-mesh. Its energy is corrected to the usual mesh by the change that r²SCAN shows between the two, which in a metal leaves it uncertain by 5 to 20 meV per atom."], "caution": "Some of these results are doubtful; see the notes after them.", "values": {"volume_Å3_per_atom": 36.02, "density_g_per_cm3": 6.41, "magnetic_order": "ferromagnetic", "net_spin_moment_μB_per_formula_unit": 6.0, "largest_atomic_spin_moment_μB": 5.91}, "structure": {"cell": {"a": 6.605}, "sites": [["Sm", "4a", 0, 0, 0], ["Te", "4b", 0.5, 0.5, 0.5]], "relaxed_in": "r²SCANh", "starting_structure": "a measured one from the Crystallography Open Database", "before_relaxation": {"space_group": "Fm-3m", "cell": {"a": 6.58}, "sites": [["Sm", "4a", 0, 0, 0], ["Te", "4b", 0.5, 0.5, 0.5]]}}, "measured": ["Measured at an unlisted temperature: a = 6.580 Å (Miller et al., Proceedings of the Conference of Rare Earth Research, 2nd, Colorado, page 233, 1962; COD 1541234). The relaxed volume is 1.1% larger."], "notes_on_the_results": {"notes": ["Relaxed SmTe: space group Fm-3m, 2 atoms in the primitive cell, 36.02 Å³ per atom, 6.41 g/cm³", "Neighbours: Sm has 6 Te at 3.30 Å [SmTe₆ octahedron]. Te has 6 Sm at 3.30 Å.", "DFT ends in this structure both from the starting structure and from a learned potential's guess.", "Elemental Sm couldn't be calculated in r²SCANh, so there is no formation energy.", "Magnetism: undecided, since the states that were compared may fill their orbitals differently. The results here are for the one that ends lowest, which is ferromagnetic, with a net moment of 6.00 μB per formula unit (μ₀M = 0.971 T). That doubt is from r²SCAN's search. The pairs that Te bridges at over 140° are Sm–Te–Sm at 6.61 Å (180°). The moments within atomic spheres, whose radii are about 0.4 of each atom's shortest bond and so grow with it, are Sm 5.91, Te −0.07 μB. This order is the lowest that a search in r²SCAN found from 13 collinear starts.", "r²SCAN had relaxed the crystal to 34.84 Å³ per atom.", "Band gap (r²SCANh): not settled. The run ends with no gap, but an unscreened hybrid keeps a slight overlap of bands that its start had, so a gap of a few tenths of an eV isn't ruled out."]}, "run_times": {"this_calculation": ["The learned potential PET-OMat, first guess at the structure, which DFT may not use (2 atoms): 9 s on 4 vCPUs (AMD EPYC).", "r²SCAN single point, 19 runs (spin-polarised): from 3 s (2 atoms, 6×6×6 k-mesh) to 86 s (8 atoms, 256 k-points, light settings) on 4 vCPUs, summing to 4.8 min.", "r²SCAN single point (4 atoms, 1,400 k-points, spin-polarised): 39 s on 16 vCPUs (Intel Xeon).", "r²SCAN relaxation, 4 runs (2 atoms, spin-polarised): from 10 s (8×8×8 k-mesh, 3 steps) to 51 s (3,456 k-points, 4 steps) on 4 vCPUs (AMD EPYC), summing to 1.9 min.", "r²SCAN relaxation, 2 runs (4 atoms, spin-polarised, 4 steps): 66 s (1,400 k-points) and 75 s (1,728 k-points) on 16 vCPUs.", "r²SCAN+U single point, 11 runs (spin-polarised): from 2 s (2 atoms, 5×5×5 k-mesh) to 42 s (8 atoms, 256 k-points, light settings) on 4 vCPUs (AMD EPYC), summing to 2.2 min.", "r²SCAN+U single point (4 atoms, 1,728 k-points, spin-polarised): 15 s on 16 vCPUs (AMD EPYC).", "r²SCAN+U search for the lowest filling of the orbitals, 2 runs (2 atoms, 4×4×4 k-mesh, spin-polarised, light settings): 2 to 5 s each on 4 vCPUs (AMD EPYC).", "r²SCANh single point, 4 runs (spin-polarised): from 84 s (2 atoms, 864 k-points) to 82 min (4 atoms, 432 k-points) on 16 vCPUs, summing to 90 min.", "PBEsol+U single point, 4 runs (spin-polarised): from 1 s (2 atoms, 4×4×4 k-mesh) to 4 s (4 atoms, 32 k-points) on 4 vCPUs (AMD EPYC), summing to 9 s.", "PBEsol+U search for the lowest filling of the orbitals, 2 runs (spin-polarised, light settings): 3 s (2 atoms, 4×4×4 k-mesh) and 23 s (4 atoms, 32 k-points) on 4 vCPUs (AMD EPYC).", "r²SCANh relaxation, 2 runs (spin-polarised): 7.2 min (2 atoms, 864 k-points, 3 steps) and 11 min (4 atoms, 432 k-points, 4 steps) on 16 vCPUs.", "Together these used 30 vCPU-hours."]}}